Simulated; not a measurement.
{"property": "formation energy and charge levels of a defect in a 2D semiconductor or insulator", "host": "monolayer MoS₂ (2H) under 2% biaxial compression", "formula": "MoS2", "defect": "H on a site of S", "symbol": "H_S", "series": ["Atoms on a site of S, in monolayer MoS₂ under 2% biaxial compression, with what is put in changing", "H_S in monolayer MoS₂, with the biaxial strain changing"], "method": "Plane-wave PAW DFT in our DFT code, on a free-standing monolayer that repeats only in its plane, with no symmetry and no vibrations. r²SCAN+rVV10 made 71 rough relaxations in a cell of 48 sites at one k-point, from different sites, remade bonds, random moves and net spins, and from the lowest neutral shapes among 120 relaxations in a learned potential. The search had no starts from the learned potential PET-MAD. In 3,051 other cases its starts gave a neutral form over 0.1 eV (4% of a typical gap) below the other first starts' in 1.0%, and such a form of another defect in 2.4%. That test covered only neutral states. r²SCAN+rVV10 relaxed the lowest few at each charge in the main cell of 108 sites at Γ, and HSE06, which has no dispersion here, relaxed the lowest few of those, and each charge's shape at the next. r²SCAN+rVV10 also tried HSE06's lowest. rev-vdW-DF2 relaxed only r²SCAN+rVV10's lowest, or failing that HSE06's. Each of these three functionals has its own lattice, which is strained and held. Forces were brought under 0.025 eV/Å. The charges from −2 to +2 were tried. The screened hybrid is a single point on HSE06's structure. It is r²SCAN with a share of exact exchange that follows the sheet's calculated screening, from 6% at short range to 100% at long range. Spin–orbit coupling is only in the values that name it, which are single points with any moment along the normal. Each listed charge's lowest state in the main cell was tested by our DFT code's search for lower electronic states. A charged cell is corrected to a lone defect by our own form of the dielectric-slab correction (after Komsa and others, Phys. Rev. X 4, 031044), with r²SCAN+rVV10's static polarisabilities and the far atoms' potentials.", "lab_check_and_known_error": "This kind missed its lab check for levels, sites and ionisation energies, and passed it for the type of doping. The levels were measured by tunnelling in Mo and W dichalcogenides on substrates, while these sheets are free, and are themselves uncertain by 0.1 to 0.35 eV. With spin–orbit shifts added, HSE06's one-electron levels missed 21 measured depths by 0.30 eV on average (14% of the gap, against a mark of 10%), mostly by being shallower, and ordered 87% of clearly different pairs rightly. Its charge transition levels missed 12 by 0.29 eV (15%), the screened hybrid's by 0.27 (14%), and both ordered only 55% rightly. HSE06 had the measured type of doping in 24 of 26 cases, and the site, shape or spin in 10 of 14, some of them measured on thicker crystals, and two hosts' ionisation energies missed by 3% on average. Before doubtful measurements were set aside those were 25 of 29, 10 of 15 and, for three hosts, 6%. No formation energy was checked against a measurement. In r²SCAN+rVV10, and mostly in Mo and W dichalcogenides, a cell about twice as large moved formation energies and levels by 0.02 eV on average (under 1% of the mean energy or gap), though a shallow carrier's can move by 0.2. In that functional VASP repeated 49 formation energies to 0.02 eV on average (0.7% of their mean size), and 99 levels to under 0.01 eV (0.3% of the gap). In 59 cases from across this kind, a search with three times the starts found an HSE06 state that was over 0.1 eV lower (4% of a typical gap) at 10 of 195 charges, by up to 0.85 eV, though at none in a Mo or W dichalcogenide.", "definitions": "A defect counts as named while its guests stay near their sites and no other atom leaves its own by most of a bond. Other defects of the same atoms, such as swaps, weren't searched in full. Charge transition levels are thermodynamic, between the lowest shapes and spins found at each charge, and include the weakly screened energy of charging a sheet in vacuum. Of the band gaps, only the screened hybrid's and G₀W₀'s have that energy too, so a level just beyond another method's edge (a negative depth) can be inside a free sheet's gap. The screened hybrid's depths can be a few tenths of an eV too large, as its gap is mostly wider than G₀W₀'s and lacks spin–orbit coupling. A substrate or a dielectric would narrow the gap, and make donors and acceptors shallower. A carrier spreads over the cell if its mean weight on the outer half of the atoms is over 60% of that on all. A charge that is only such a carrier isn't counted, and a method that doesn't hold a charge has no value for its levels. A defect that is positive at mid-gap acts as a donor, and one that is negative as an acceptor, while a neutral one may still be a deep trap. There two charges are given where a level lies within 0.1 eV, and a neutral defect's spread carrier counts as given up. The screening length is 2π times the in-plane polarisability. One-electron levels are Kohn–Sham eigenvalues above that method's valence band, aligned by the far atoms with no charge correction. They're among the ten bands on either side of the last filled one, less those that spread over the cell. Without spin or spin–orbit coupling each holds two electrons. HSE06's solid reservoirs have r²SCAN+rVV10's cells, which are scaled to its own minimum unless they hold layers, chains or molecules. In a limit that is rich in one of the host's elements, the monolayer sets the other's, and no further compound is considered. A method in which the monolayer is unstable against its elements has no such limits. Heights count from the bent sheet, and nearest atoms are in Å from the defect's middle, with z along the normal. Moments are Hirshfeld's. A small v is a vacancy.", "notes": ["At the charge +2, r²SCAN+rVV10 didn't hold a further hole at the defect.", "In HSE06 the level to the charge -2 lies well inside the conduction band, and isn't listed."], "host_values": {"lattice_constants_Å": {"HSE06": [3.087], "r²SCAN+rVV10": [3.109], "rev-vdW-DF2": [3.107]}, "bonds_in_HSE06_Å": {"Mo–S": [2.37]}, "band_gap_eV": {"HSE06": 2.5, "screened hybrid": 3.01, "r²SCAN+rVV10": 2.03, "rev-vdW-DF2": 1.81, "r²SCAN+rVV10 with spin–orbit coupling": 1.92}, "valence_band_from_the_vacuum_eV": {"HSE06": -6.28, "screened hybrid": -6.58, "r²SCAN+rVV10": -6.1, "rev-vdW-DF2": -6.07, "r²SCAN+rVV10 with spin–orbit coupling": -6.03}, "static_screening_length_in_r²SCAN+rVV10_Å": 41.1, "formation_energy_eV_per_formula_unit": {"HSE06": -2.88, "r²SCAN+rVV10": -2.73, "rev-vdW-DF2": -2.64}}, "formation_energy_when_neutral_eV": {"from H₂ gas and α-S": {"HSE06": 2.29, "r²SCAN+rVV10": 2.35, "rev-vdW-DF2": 2.36}, "on the two limits": "They are lower bounds, since a guest's own compounds with the host's elements may form first, which can raise them by several eV.", "Mo-rich, with H from H₂ gas": {"HSE06": 0.85, "r²SCAN+rVV10": 0.98, "rev-vdW-DF2": 1.04}, "S-rich, with H from H₂ gas": {"HSE06": 2.29, "r²SCAN+rVV10": 2.35, "rev-vdW-DF2": 2.36}}, "charge_with_the_Fermi_level_at_mid_gap": {"HSE06": "0", "screened hybrid": "0", "r²SCAN+rVV10": "0", "rev-vdW-DF2": "0"}, "charges_stable_within_the_gap": {"HSE06": [1, 0, -1], "screened hybrid": [1, 0, -1]}, "charge_transition_levels": [{"transition": "(+1/0)", "from_the_vacuum_eV": {"HSE06": -5.57, "screened hybrid": -5.58, "r²SCAN+rVV10": -5.59, "rev-vdW-DF2": -5.58, "r²SCAN+rVV10 with spin–orbit coupling": -5.59}, "above_the_valence_band_eV": {"HSE06": 0.71, "screened hybrid": 1.0, "r²SCAN+rVV10": 0.51, "rev-vdW-DF2": 0.48, "r²SCAN+rVV10 with spin–orbit coupling": 0.44}, "below_the_conduction_band_eV": {"HSE06": 1.79, "screened hybrid": 2.02, "r²SCAN+rVV10": 1.52, "rev-vdW-DF2": 1.33, "r²SCAN+rVV10 with spin–orbit coupling": 1.48}}, {"transition": "(0/-1)", "from_the_vacuum_eV": {"HSE06": -4.6, "screened hybrid": -4.58, "r²SCAN+rVV10": -4.58, "rev-vdW-DF2": -4.55, "r²SCAN+rVV10 with spin–orbit coupling": -4.58}, "above_the_valence_band_eV": {"HSE06": 1.69, "screened hybrid": 2.0, "r²SCAN+rVV10": 1.52, "rev-vdW-DF2": 1.52, "r²SCAN+rVV10 with spin–orbit coupling": 1.45}, "below_the_conduction_band_eV": {"HSE06": 0.81, "screened hybrid": 1.02, "r²SCAN+rVV10": 0.51, "rev-vdW-DF2": 0.29, "r²SCAN+rVV10 with spin–orbit coupling": 0.47}}], "agreement_of_the_methods": "HSE06, r²SCAN+rVV10 and rev-vdW-DF2 agree on the sign of the formation energy from the elements, and span 0.07 eV, or 3% of the largest. HSE06, screened hybrid, r²SCAN+rVV10 and rev-vdW-DF2 agree on its charge at mid-gap. From the vacuum, the 4 functionals' (+1/0) levels span 0.02 eV, or 1% of HSE06's gap. From the vacuum, the 4 functionals' (0/-1) levels span 0.05 eV, or 2% of HSE06's gap.", "states": [{"charge": 1, "method": "HSE06", "net_spin_μB": 0, "structure": "One H lies 0.61 Å inwards from a site of S, with 3 Mo at 2.01 Å.", "Bader_charges_e": ["H -0.40"], "one_electron_levels_in_the_gap_eV": {"HSE06": ["1.43 (×2): empty, 61% on Mo, 31% on S, 8% on H"], "r²SCAN+rVV10 with spin–orbit coupling": ["0.86 (×2): empty", "0.91 (×2): empty"]}, "charge_correction_eV": 0.78, "nearest_atoms": ["H 0.00 0.00 0.89", "Mo 0.00 -1.74 -0.11", "Mo 1.51 0.87 -0.11", "Mo -1.51 0.87 -0.11", "S 0.00 0.00 -1.71", "S 1.50 -2.61 1.50", "S 3.01 0.00 1.50", "S 1.50 2.61 1.50", "S -3.01 0.00 1.51", "S -1.50 -2.61 1.50", "S -1.51 2.61 1.51", "Mo 3.05 -1.76 -0.06", "Mo 0.00 3.53 -0.06", "Mo -3.05 -1.76 -0.06"]}, {"charge": 0, "method": "HSE06", "net_spin_μB": 1, "structure": "One H lies 0.65 Å inwards from a site of S, with 3 Mo at 1.98 (×2) and 2.03 Å.", "largest_moments_μB": ["Mo 0.48", "Mo 0.37", "Mo -0.05"], "Bader_charges_e": ["H -0.39"], "one_electron_levels_in_the_gap_eV": {"HSE06": ["0.73: up, filled, 60% on Mo, 32% on S, 8% on H", "1.71: up, empty, 63% on Mo, 29% on S, 8% on H", "1.88: down, empty, 62% on Mo, 30% on S, 8% on H", "1.97: down, empty, 60% on Mo, 32% on S, 8% on H"], "r²SCAN+rVV10 with spin–orbit coupling": ["0.73: filled", "1.17: empty", "1.31: empty", "1.41: empty"]}, "nearest_atoms": ["H 0.00 0.00 0.84", "Mo -1.51 0.87 -0.10", "Mo -0.07 -1.73 -0.14", "Mo 1.50 0.94 -0.16", "S -0.02 0.02 -1.73", "S 1.46 -2.57 1.48", "S -1.51 2.62 1.50", "S 2.98 0.05 1.48", "S -3.02 0.01 1.51", "S 1.49 2.64 1.50", "S -1.54 -2.59 1.51", "Mo 3.04 -1.74 -0.07", "Mo -3.09 -1.75 -0.07"]}, {"charge": -1, "method": "HSE06", "net_spin_μB": 2, "structure": "One H lies 0.70 Å inwards from a site of S, with 3 Mo at 1.99 Å.", "largest_moments_μB": ["Mo 0.60", "Mo 0.60", "Mo 0.60", "Mo -0.07", "Mo -0.07", "Mo -0.07"], "Bader_charges_e": ["H -0.37"], "one_electron_levels_in_the_gap_eV": {"HSE06": ["0.96 (×2): up, filled, 62% on Mo, 30% on S, 9% on H", "2.38 (×2): down, empty, 58% on Mo, 37% on S, 6% on H"], "r²SCAN+rVV10 with spin–orbit coupling": ["1.00: filled", "1.04: filled", "1.79: empty", "1.84: empty"]}, "charge_correction_eV": 0.79, "nearest_atoms": ["H 0.00 0.00 0.78", "Mo 1.52 0.88 -0.16", "Mo -0.01 -1.76 -0.16", "Mo -1.53 0.88 -0.16", "S -0.01 0.00 -1.75", "S -1.51 2.60 1.49", "S 1.49 -2.60 1.49", "S 3.00 0.00 1.49", "S 1.50 2.60 1.49", "S -3.01 0.00 1.49", "S -1.50 -2.60 1.49", "Mo 3.07 -1.77 -0.07", "Mo 0.00 3.55 -0.07", "Mo -3.08 -1.77 -0.07"], "next_states_found": [{"higher_by_eV": {"HSE06": 0.16}, "net_spin_μB": 0, "structure": "One H lies 0.66 Å inwards and 0.25 Å sideways from a site of S, with 2 Mo at 1.90 and 1.92 Å. From it, that site's other neighbours are 1 Mo at 2.26 Å. Its moments are opposed (a broken-symmetry state), so this isn't a true gap between multiplets."}, {"higher_by_eV": {"HSE06": 0.26}, "net_spin_μB": 0, "structure": "One H lies 0.67 Å inwards and 0.27 Å sideways from a site of S, with 3 Mo at 1.84, 2.08 and 2.10 Å."}]}], "run_times": ["r²SCAN+rVV10 single point in our DFT code (48 atoms): 12 s on 4 vCPUs (AMD EPYC).", "r²SCAN+rVV10 rough relaxations of the search, up to eight in turn, in our DFT code, 17 runs (48 atoms): 42 to 1,290 s each on 4 vCPUs (AMD EPYC 9755).", "relaxations with a learned potential, and not DFT (48 atoms): 5 s on one shared H100.", "r²SCAN+rVV10 single point in our DFT code, 6 runs (108 atoms): 62 to 148 s each on 16 vCPUs (AMD EPYC, AMD EPYC 9755, Intel Xeon).", "r²SCAN+rVV10 relaxation in our DFT code, 7 runs (108 atoms): 70 to 349 s each on 16 vCPUs (AMD EPYC 9755, Intel Xeon 6975P-C).", "HSE06 single point in our DFT code (108 atoms): 137 s on 16 vCPUs (AMD EPYC).", "HSE06 relaxation in our DFT code, 6 runs (108 atoms): 15 to 28 s each on one H100.", "HSE06 search for a lower electronic state in our DFT code, 4 runs (108 atoms): 38 to 64 s each on one H100.", "r²SCAN+rVV10 search for a lower electronic state in our DFT code, 5 runs (108 atoms): 356 to 1,206 s each on 16 vCPUs (AMD EPYC 9755, Intel Xeon Platinum 8488C).", "screened hybrid single point in our DFT code (108 atoms): 1,983 s on 16 vCPUs (Intel Xeon).", "screened hybrid single point with a search for a lower electronic state in our DFT code, 4 runs (108 atoms): 41 to 115 s each on one H100.", "rev-vdW-DF2 single point in our DFT code (108 atoms): 53 s on 16 vCPUs (Intel Xeon).", "rev-vdW-DF2 relaxation with a search for a lower electronic state in our DFT code, 4 runs (108 atoms): 62 to 388 s each on 16 vCPUs (AMD EPYC 9755, Intel Xeon 6975P-C).", "r²SCAN+rVV10 spin–orbit single point in our DFT code (108 atoms): 14 s on one H100.", "r²SCAN+rVV10 spin–orbit single point with a search for a lower electronic state in our DFT code, 4 runs (108 atoms): 18 to 64 s each on one H100."]}